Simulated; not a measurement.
{"series": "Ions by the loss of Me from MMe(tBu), in the gas", "what_changes": "the central atom, M", "about": "These values are gathered from the members' own records, and the series may have further members that aren't given here. A pair of members is compared in the methods that have both. The methods disagree on it if two put it in opposite orders, each by more than any stated margin, and it's otherwise too close to tell if one is within that margin. Signs are counted likewise. A percentage is null where the mean size is within the margin. Agreement between methods doesn't show that they're right.", "quantities": [{"quantity": "the threshold at 0 K of dissociative attachment, with the electron on what is lost, in eV", "methods_and_checks": ["A threshold is the least energy that an electron has to bring for the parts at rest, with no barrier or resonance calculated, and a negative one means that the step gives out energy. Single points in PySCF, in a triple-zeta basis with diffuse functions (quadruple zeta for CCSD(T)), on ωB97X-D3(BJ) structures, with a shared spin–orbit shift and, unless the value is vertical, zero-point energy. A member may never have been made. Each ion has the lowest form that any start reached. Other isomers weren't searched for, and may lie lower. Thresholds of attachment aren't checked against measurements."], "members": [{"member": "e⁻ + ZnMe(tBu) → Zn(tBu) + CH3⁻", "ωB97M-V": 2.94, "PBE0-D3(BJ)": 2.91, "r²SCAN-D4": 2.84, "B2GP-PLYP-D3(BJ)": 2.92, "CCSD(T)": 2.98}, {"member": "e⁻ + AlMe(tBu) → Al(tBu) + CH3⁻", "ωB97M-V": 1.76, "PBE0-D3(BJ)": 2.06, "r²SCAN-D4": 2.16, "B2GP-PLYP-D3(BJ)": 1.91, "CCSD(T)": 1.81}, {"member": "e⁻ + GaMe(tBu) → Ga(tBu) + CH3⁻", "ωB97M-V": 1.39, "PBE0-D3(BJ)": 1.58, "r²SCAN-D4": 1.63, "B2GP-PLYP-D3(BJ)": 1.48, "CCSD(T)": 1.38}, {"member": "e⁻ + InMe(tBu) → In(tBu) + CH3⁻", "ωB97M-V": 1.15, "PBE0-D3(BJ)": 1.26, "r²SCAN-D4": 1.31, "B2GP-PLYP-D3(BJ)": 1.11, "CCSD(T)": 1.07}, {"member": "e⁻ + SeMe(tBu) → Se(tBu) + CH3⁻", "ωB97M-V": 2.59, "PBE0-D3(BJ)": 2.71, "r²SCAN-D4": 2.6, "B2GP-PLYP-D3(BJ)": 2.63, "CCSD(T)": 2.6}], "agreement": {"margin": 0.05, "all methods": {"on_each_member's_sign": {"agree": 5, "disagree": 0}, "on_each_pair's_order": {"agree": 10, "disagree": 0}}, "PBE0-D3(BJ) against ωB97M-V": {"on_each_member's_sign": {"agree": 5, "disagree": 0}, "on_each_pair's_order": {"agree": 10, "disagree": 0}, "mean_difference": 0.138, "mean_absolute_difference_as_percent_of_the_mean_size": 7.6, "mean_absolute_difference_in_changes_between_members_as_percent_of_their_mean_size": 15.5}, "r²SCAN-D4 against ωB97M-V": {"on_each_member's_sign": {"agree": 5, "disagree": 0}, "on_each_pair's_order": {"agree": 10, "disagree": 0}, "mean_difference": 0.142, "mean_absolute_difference_as_percent_of_the_mean_size": 9.3, "mean_absolute_difference_in_changes_between_members_as_percent_of_their_mean_size": 25.7}, "B2GP-PLYP-D3(BJ) against ωB97M-V": {"on_each_member's_sign": {"agree": 5, "disagree": 0}, "on_each_pair's_order": {"agree": 10, "disagree": 0}, "mean_difference": 0.044, "mean_absolute_difference_as_percent_of_the_mean_size": 3.5, "mean_absolute_difference_in_changes_between_members_as_percent_of_their_mean_size": 10.3}, "CCSD(T) against ωB97M-V": {"on_each_member's_sign": {"agree": 5, "disagree": 0}, "on_each_pair's_order": {"agree": 10, "disagree": 0}, "mean_difference": 0.002, "mean_absolute_difference_as_percent_of_the_mean_size": 1.9, "mean_absolute_difference_in_changes_between_members_as_percent_of_their_mean_size": 6.5}}}, {"quantity": "the threshold at 0 K of dissociative ionisation, in eV", "methods_and_checks": ["A threshold is the least energy that an electron has to bring for the parts at rest, with no barrier or resonance calculated, and a negative one means that the step gives out energy. Single points in PySCF, in a triple-zeta basis with diffuse functions (quadruple zeta for CCSD(T)), on ωB97X-D3(BJ) structures, with a shared spin–orbit shift and, unless the value is vertical, zero-point energy. A member may never have been made. Each ion has the lowest form that any start reached. Other isomers weren't searched for, and may lie lower. The check that follows covers only the members that are marked as within it. On 16 measured thresholds of dissociative ionisation (of halomethanes, three hydrides and three carbonyls), ωB97M-V is off by a mean of 0.25 eV (2.1%), which passes the limit of 3% that was set beforehand, as do its trends."], "members": [{"member": "e⁻ + ZnMe(tBu) → Zn(tBu)⁺ + CH3 + 2 e⁻", "ωB97M-V": 9.59, "PBE0-D3(BJ)": 9.4, "r²SCAN-D4": 9.35, "B2GP-PLYP-D3(BJ)": 9.4, "CCSD(T)": 9.64}, {"member": "e⁻ + AlMe(tBu) → Al(tBu)⁺ + CH3 + 2 e⁻", "ωB97M-V": 8.72, "PBE0-D3(BJ)": 8.82, "r²SCAN-D4": 8.81, "B2GP-PLYP-D3(BJ)": 8.79, "CCSD(T)": 8.97}, {"member": "e⁻ + GaMe(tBu) → Ga(tBu)⁺ + CH3 + 2 e⁻", "ωB97M-V": 8.24, "PBE0-D3(BJ)": 8.17, "r²SCAN-D4": 8.14, "B2GP-PLYP-D3(BJ)": 8.2, "CCSD(T)": 8.37}, {"member": "e⁻ + InMe(tBu) → In(tBu)⁺ + CH3 + 2 e⁻", "ωB97M-V": 7.62, "PBE0-D3(BJ)": 7.46, "r²SCAN-D4": 7.4, "B2GP-PLYP-D3(BJ)": 7.42, "CCSD(T)": 7.63}, {"member": "e⁻ + SeMe(tBu) → Se(tBu)⁺ + CH3 + 2 e⁻", "ωB97M-V": 11.04, "PBE0-D3(BJ)": 10.94, "r²SCAN-D4": 10.78, "B2GP-PLYP-D3(BJ)": 10.94, "CCSD(T)": 11.08}], "agreement": {"margin": 0.05, "all methods": {"on_each_member's_sign": {"agree": 5, "disagree": 0}, "on_each_pair's_order": {"agree": 10, "disagree": 0}}, "PBE0-D3(BJ) against ωB97M-V": {"on_each_member's_sign": {"agree": 5, "disagree": 0}, "on_each_pair's_order": {"agree": 10, "disagree": 0}, "mean_difference": -0.084, "mean_absolute_difference_as_percent_of_the_mean_size": 1.4, "mean_absolute_difference_in_changes_between_members_as_percent_of_their_mean_size": 8.2}, "r²SCAN-D4 against ωB97M-V": {"on_each_member's_sign": {"agree": 5, "disagree": 0}, "on_each_pair's_order": {"agree": 10, "disagree": 0}, "mean_difference": -0.146, "mean_absolute_difference_as_percent_of_the_mean_size": 2.0, "mean_absolute_difference_in_changes_between_members_as_percent_of_their_mean_size": 10.3}, "B2GP-PLYP-D3(BJ) against ωB97M-V": {"on_each_member's_sign": {"agree": 5, "disagree": 0}, "on_each_pair's_order": {"agree": 10, "disagree": 0}, "mean_difference": -0.092, "mean_absolute_difference_as_percent_of_the_mean_size": 1.3, "mean_absolute_difference_in_changes_between_members_as_percent_of_their_mean_size": 8.4}, "CCSD(T) against ωB97M-V": {"on_each_member's_sign": {"agree": 5, "disagree": 0}, "on_each_pair's_order": {"agree": 10, "disagree": 0}, "mean_difference": 0.096, "mean_absolute_difference_as_percent_of_the_mean_size": 1.1, "mean_absolute_difference_in_changes_between_members_as_percent_of_their_mean_size": 7.0}}}, {"quantity": "the threshold at 0 K of dissociative attachment, with the electron on what remains, in eV", "methods_and_checks": ["A threshold is the least energy that an electron has to bring for the parts at rest, with no barrier or resonance calculated, and a negative one means that the step gives out energy. Single points in PySCF, in a triple-zeta basis with diffuse functions (quadruple zeta for CCSD(T)), on ωB97X-D3(BJ) structures, with a shared spin–orbit shift and, unless the value is vertical, zero-point energy. A member may never have been made. Each ion has the lowest form that any start reached. Other isomers weren't searched for, and may lie lower. Thresholds of attachment aren't checked against measurements."], "members": [{"member": "e⁻ + ZnMe(tBu) → Zn(tBu)⁻ + CH3", "ωB97M-V": 2.11, "PBE0-D3(BJ)": 2.03, "r²SCAN-D4": 1.93, "B2GP-PLYP-D3(BJ)": 2.04, "CCSD(T)": 2.12}, {"member": "e⁻ + InMe(tBu) → In(tBu)⁻ + CH3", "ωB97M-V": 0.93, "PBE0-D3(BJ)": 0.81, "r²SCAN-D4": 0.69, "B2GP-PLYP-D3(BJ)": 0.8, "CCSD(T)": 0.81}, {"member": "e⁻ + SeMe(tBu) → Se(tBu)⁻ + CH3", "ωB97M-V": 0.79, "PBE0-D3(BJ)": 0.82, "r²SCAN-D4": 0.61, "B2GP-PLYP-D3(BJ)": 0.73, "CCSD(T)": 0.71}], "agreement": {"margin": 0.05, "all methods": {"on_each_member's_sign": {"agree": 3, "disagree": 0}, "on_each_pair's_order": {"agree": 2, "disagree": 0, "too_close_to_tell": 1}}, "PBE0-D3(BJ) against ωB97M-V": {"on_each_member's_sign": {"agree": 3, "disagree": 0}, "on_each_pair's_order": {"agree": 2, "disagree": 0, "too_close_to_tell": 1}, "mean_difference": -0.0567, "mean_absolute_difference_as_percent_of_the_mean_size": 6.0, "mean_absolute_difference_in_changes_between_members_as_percent_of_their_mean_size": 11.4}, "r²SCAN-D4 against ωB97M-V": {"on_each_member's_sign": {"agree": 3, "disagree": 0}, "on_each_pair's_order": {"agree": 3, "disagree": 0}, "mean_difference": -0.2, "mean_absolute_difference_as_percent_of_the_mean_size": 15.7, "mean_absolute_difference_in_changes_between_members_as_percent_of_their_mean_size": 4.5}, "B2GP-PLYP-D3(BJ) against ωB97M-V": {"on_each_member's_sign": {"agree": 3, "disagree": 0}, "on_each_pair's_order": {"agree": 3, "disagree": 0}, "mean_difference": -0.0867, "mean_absolute_difference_as_percent_of_the_mean_size": 6.8, "mean_absolute_difference_in_changes_between_members_as_percent_of_their_mean_size": 5.3}, "CCSD(T) against ωB97M-V": {"on_each_member's_sign": {"agree": 3, "disagree": 0}, "on_each_pair's_order": {"agree": 3, "disagree": 0}, "mean_difference": -0.0633, "mean_absolute_difference_as_percent_of_the_mean_size": 5.5, "mean_absolute_difference_in_changes_between_members_as_percent_of_their_mean_size": 9.8}}}]}